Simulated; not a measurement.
{"formula": "Ba4Ti3O10", "space_group": "Fmm2", "property": "elastic stiffness", "method": {"name": "r²SCAN, from the stresses under strains of about 1% with the atoms relaxed, at 0 K", "program": "dft", "known_error": "In our tests of r²SCAN on semiconductors and insulators without moments, the bulk modulus was typically 6% from the measured one (167 crystals), and the shear modulus 4%, mostly too high (57)."}, "notes": ["The constants are the independent ones, in Voigt's notation, with x along a and y in the plane of a and b.", "The first three moduli are a polycrystal's, as Hill's means of Reuss's and Voigt's bounds, and they give the sound speeds and the Debye temperature. The hydrostatic bulk modulus is a single crystal's, in the limit of zero pressure. The minimum conductivity is Cahill's estimate of what vibrations alone would carry in the same solid fully disordered, at high temperature, and isn't the crystal's.", "An elastically stable crystal can still have unstable vibrations.", "The remaining notes are on the crystal's structure and ground state.", "The gap in r²SCAN is typically 20 to 30% too narrow, by our tests."], "structure": {"cell": {"a": 5.702, "b": 29.161, "c": 5.723}, "sites": [["Ba", "8c", 0, 0.0677, 0], ["Ba", "8c", 0, 0.2015, 0.0015], ["Ti", "4a", 0, 0, 0.4856], ["Ti", "8c", 0, 0.1374, 0.4878], ["O", "8c", 0, 0.068, 0.5159], ["O", "8c", 0, 0.2036, 0.5151], ["O", "8d", 0.244, 0, 0.2691], ["O", "16e", 0.2446, 0.1369, 0.2669]], "relaxed_in": "r²SCAN", "starting_structure": "a calculated one from the Materials Project"}, "values": {"bulk_modulus_GPa": 105, "shear_modulus_GPa": 56.0, "young_modulus_GPa": 143, "poisson_ratio": 0.27, "elastically_stable": true, "elastic_constants_GPa": {"C11": 227, "C12": 80.7, "C13": 6.6, "C22": 221, "C23": 78.6, "C33": 191, "C44": 62.6, "C55": 25.2, "C66": 63.6}, "density_g_per_cm3": 5.95, "hydrostatic_bulk_modulus_GPa": 102, "bulk_modulus_bounds_GPa": [102, 108], "shear_modulus_bounds_GPa": [50.1, 61.8], "universal_anisotropy_index": 1.2, "bulk_over_shear_modulus": 1.88, "young_moduli_along_x_y_z_GPa": [195, 162, 160], "linear_compressibilities_along_x_y_z_per_TPa": [3.72, 1.58, 4.47], "longitudinal_sound_speed_km_per_s": 5.5, "transverse_sound_speed_km_per_s": 3.07, "mean_sound_speed_km_per_s": 3.41, "debye_temperature_K": 422, "minimum_lattice_thermal_conductivity_W_per_m_K": 1.1}, "ground_state": {"method": "r²SCAN", "program": "dft", "energy_above_hull_meV_per_atom": 3, "magnetic_order": "none"}, "run_times": {"this_property": ["r²SCAN relaxation in a fixed cell for the elastic constants, 7 runs (17 atoms, 81 k-points): from 35 s (4 steps) to 1.9 min (9 steps) on 16 vCPUs (AMD EPYC), summing to 7.3 min."]}}